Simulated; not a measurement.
{"formula": "MgV4Sb2(PO4)6", "space_group": "C2", "property": "Bader charges", "method": {"name": "r²SCAN+U (U = 1 eV on V), with Bader's analysis of the density", "program": "our DFT code", "known_error": "In our tests on over 100 crystals, our DFT code's and VASP's mean charges of an element differed by 0.01 e in the median, and by about 0.3 e at most, in perchlorates, where our DFT code's match a calculation with all the electrons."}, "notes": ["Sites are numbered by element in the order of the structure's list, and are given only where an element's atoms differ by 0.05 e or more.", "A Bader charge is not an oxidation state: in a salt it's usually smaller, and in an alloy it also counts how the atoms share the space.", "Our own script averages the atoms' charges, and gives any maximum of the density on a bond between two like atoms of a non-metal or metalloid to those atoms.", "The values leave out spin–orbit coupling.", "The remaining notes are on the crystal's structure and ground state.", "In our tests on oxides, the gap in r²SCAN with a U missed measured ones by 0.5 eV on average, and was about as often too wide as too narrow.", "r²SCAN+U can choose the wrong magnetic order, or give one to a crystal that really has none."], "caution": "The crystal's structure or ground state is in some doubt; see the notes after the results.", "structure": {"cell": {"a": 15.161, "b": 8.733, "c": 8.775, "beta": 123.71}, "sites": [["Mg", "2a", 0, -0.0013, 0], ["V", "4c", 0.0987, 0.3992, 0.2993], ["V", "4c", 0.1051, 0.8894, 0.8133], ["Sb", "4c", 0.2282, 0.383, 0.7133], ["P", "2a", 0, 0.684, 0], ["P", "2b", 0, 0.5979, 0.5], ["P", "4c", 0.144, 0.2529, 0.0011], ["P", "4c", 0.1433, 0.0372, 0.4741], ["O", "4c", 0.0442, 0.3094, 0.8262], ["O", "4c", 0.0517, 0.9957, 0.2803], ["O", "4c", 0.0582, 0.5918, 0.1754], ["O", "4c", 0.0607, 0.6828, 0.6765], ["O", "4c", 0.082, 0.4821, 0.5014], ["O", "4c", 0.0826, 0.797, 0.0109], ["O", "4c", 0.1352, 0.986, 0.6272], ["O", "4c", 0.1376, 0.0748, 0.0143], ["O", "4c", 0.1544, 0.3128, 0.1738], ["O", "4c", 0.1581, 0.2185, 0.4902], ["O", "4c", 0.2403, 0.2999, 0.9989], ["O", "4c", 0.2457, 0.9742, 0.489]], "relaxed_in": "r²SCAN+U (U = 1 eV on V)", "starting_structure": "a calculated one from the Materials Project"}, "values": {"mean_charges_e": {"Mg": 1.78, "V": 1.85, "Sb": 2.07, "P": 3.88, "O": -1.53}, "charges_of_unlike_sites_e": {"V1": 2.04, "V2": 1.66, "O1": -1.53, "O2": -1.59, "O3": -1.5, "O4": -1.55, "O5": -1.47, "O6": -1.56, "O7": -1.56, "O8": -1.58, "O9": -1.49, "O10": -1.47, "O11": -1.53, "O12": -1.48}, "mean_basin_volumes_Å3": {"Mg": 5.1, "V": 9.4, "Sb": 19.6, "P": 2.9, "O": 15.6}}, "ground_state": {"method": "r²SCAN+U", "program": "our DFT code", "energy_above_hull_meV_per_atom": 119, "magnetic_order": "antiferromagnetic"}, "notes_on_the_results": {"notes": ["The remaining notes are on the crystal's structure and ground state.", "The ground state's band edges weren't searched for again with spin–orbit coupling, so its gap with that may be too wide."]}, "run_times": {"this_property": ["Our DFT code, r²SCAN+U single point with Bader charges (74 atoms, 48 k-points, spin-polarised): 14 min on 16 vCPUs (Intel Xeon)."]}}